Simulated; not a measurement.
{"formula": "Sr2Ca3Sn4", "space_group": "P2_1/c", "property": "orbital make-up of the electronic states", "method": {"name": "r²SCAN, with Löwdin's projections of the states", "program": "our DFT code", "known_error": "In our tests on 61 crystals, our DFT code and VASP agreed within 0.05 eV on a centre and 1 point on a share nine times in ten, but another choice of orbitals often changes a share by 10 to 60% of itself, and typically moves a centre by 0.1 eV, or by 0.3 for an early metal's d and 0.7 for a metal's p."}, "notes": ["Our DFT code projects the states on free atoms' orbitals, made orthogonal by Löwdin's method, and our own script averages over energy, so counts and shares are approximate.", "A shell's centre is the mean energy of the middle 80% of its filled states, over all its element's atoms, and its marks are the means around their 10% and 90% points. Its count includes its share of the bonds, so a formally empty shell has one too.", "Energies are from the Fermi level, and states are counted down to −17 eV. A shell may have gaps between its marks, so its centre is a mean and needn't be a level. Weight in a distant band can pull a mark far out, and the centre too.", "Densities of states are of both spins, and are converged to about 5%, except beside narrow peaks and in dips. Those at the Fermi level are averaged over about 0.1 eV, so beside a steep edge they take in its tail.", "The rest of the states lies in shells that aren't named, such as most elements' outer s, or in no orbital, as between the atoms. Most metals' empty p shells aren't projected on, so their neighbours' counts and shares take in part of that weight.", "The empty d shells of Sr and Ca are projected on for the shares, and not for the counts.", "The d shells of Sr and Ca are wide enough to take in part of the neighbours' states, so their weight at the Fermi level can be too high.", "These states are calculated without spin–orbit coupling, which would split Sn 5p."], "values": {"filled_shells": {"Sn 5s": {"electrons_per_atom": 1.7, "centre_eV": -6.77, "lower_mark_eV": -8.0, "upper_mark_eV": -4.6}, "Sn 5p": {"electrons_per_atom": 3.8, "centre_eV": -1.33, "lower_mark_eV": -3.2, "upper_mark_eV": -0.2}}, "states_at_the_fermi_level_per_eV_per_atom": 0.78, "mean_states_per_eV_per_atom_in_ranges_from_the_fermi_level": {"−1.5 to 0 eV": 0.8, "−0.3 to 0 eV": 1.03, "0 to 0.3 eV": 0.53, "0 to 1.5 eV": 0.32}, "shares_at_the_fermi_level_percent": {"Sn 5p": 57, "Ca 3d": 23, "Sr 4d": 16, "the rest": 3}, "states_at_the_fermi_level_per_eV_per_atom_of_its_element": {"Sr 4d": 0.55, "Ca 3d": 0.55, "Sn 5s": 0.006, "Sn 5p": 1.01}}, "structure": {"cell": {"a": 8.722, "b": 8.579, "c": 8.244, "beta": 106.97}, "sites": [["Sr", "4e", 0.303, 0.175, 0.4282], ["Ca", "2a", 0, 0, 0], ["Ca", "4e", 0.2511, 0.6759, 0.2513], ["Sn", "4e", 0.0016, 0.1214, 0.6219], ["Sn", "4e", 0.4255, 0.5318, 0.6336]], "relaxed_in": "r²SCAN", "starting_structure": "a calculated one from the Alexandria database"}, "ground_state": {"method": "r²SCAN", "program": "our DFT code", "energy_above_hull_meV_per_atom": 12, "magnetic_order": "none"}, "notes_on_the_results": {"notes": ["Within 1.5 eV of the Fermi level the density of states, per eV and atom and averaged over about 0.1 eV, is highest (1.10) at −0.15 eV. It stays above half of that from −1.93 to +0.13 eV, which reaches beyond those 1.5 eV. Unaveraged, it is under 0.002, as in a gap or a very light band, from about +0.68 to +1.13 eV."]}, "run_times": {"this_property": ["Our DFT code, r²SCAN single point with density of states, 2 runs (18 atoms, 100 k-points, 576-point k-mesh for the density of states): 96 s to 1.8 min each on 16 vCPUs (AMD EPYC).", "Of these, the runs added for the analysis of the shells (methods run: r²SCAN) used 28 vCPU-minutes.", "Of these, the runs added for the analysis of the Fermi level (methods run: r²SCAN) used 26 vCPU-minutes.", "A calculation may also rest on runs that weren't added for it."]}}